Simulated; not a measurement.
{"formula": "FrSbCl4", "space_group": "C2/m", "property": "relaxed structure and formation energy", "method": {"name": "r²SCAN+rVV10", "program": "dft", "known_error": "On compounds with a large volume per atom in our tests, it missed measured formation enthalpies by 0.06 eV per atom and volumes by 1.7% on average."}, "notes": ["A learned potential took the relaxation's first steps, and DFT finished it. No distortion of lower symmetry was looked for, except any that an order of spins or orbitals brings, so the crystal may be unstable against one.", "The values with spin–orbit coupling rest on a further run, with no atom moved. All the others leave it out.", "The hull is built from a list of measured and predicted phases of these elements, in the same method. Most of those were relaxed by a learned potential and then loosely by DFT, which in a few left the potential's cell as it was.", "A label such as Cl1 counts that element's sites, in the structure's order.", "The formation energy is relative to bcc Fr (a calculated form, as the solid has never been made), rhombohedral Sb and Cl₂ molecules.", "Our list of phases has no other structure of this formula, so none was compared.", "Nearly all the compounds of Fr from which the hull is built are copies of like elements' compounds, so a missing competing phase is likelier than usual.", "Francium has no stable isotope, so this crystal is radioactive.", "The gap of a halide in r²SCAN+rVV10 is typically 25 to 35% too narrow, by our tests.", "With spin–orbit coupling a gap in r²SCAN+rVV10 is usually too narrow, so it needn't be nearer the real one than the gap without."], "structure": {"cell": {"a": 12.494, "b": 7.359, "c": 8.969, "beta": 115.16}, "sites": [["Fr", "4i", 0.1157, 0, 0.3702], ["Sb", "4i", 0.3852, 0, 0.1072], ["Cl", "4g", 0, 0.2431, 0], ["Cl", "4i", 0.4274, 0, 0.6508], ["Cl", "8j", 0.1788, 0.2469, 0.7577]], "relaxed_in": "r²SCAN+rVV10", "before_relaxation": {"source": "a guess, made by putting other elements into another crystal's structure, with its cell estimated from like compounds, by learned potentials and a fit to DFT's volumes", "space_group": "C2/m", "cell": {"a": 12.616, "b": 7.399, "c": 9.051, "beta": 113.68}, "sites": [["Fr", "4i", 0.1134, 0, 0.361], ["Sb", "4i", 0.3866, 0, 0.1133], ["Cl", "4g", 0, 0.2434, 0], ["Cl", "4i", 0.4283, 0, 0.6533], ["Cl", "8j", 0.1778, 0.2462, 0.7507]]}}, "values": {"formation_energy_eV_per_atom": -1.551, "energy_above_hull_meV_per_atom": 11, "band_gap_eV": 3.78, "gap_is_direct": false, "least_direct_gap_eV": 4.03, "density_g_per_cm3": 4.33, "volume_Å3_per_atom": 31.1, "magnetic_order": "none", "formation_energy_with_spin_orbit_eV_per_atom": -1.545, "band_gap_with_spin_orbit_eV": 3.63, "least_direct_gap_with_spin_orbit_eV": 3.84, "dimensions_of_bonding": 3, "is_polar": false, "nearest_neighbours_Å": {"Sb–Cl": 2.42, "Fr–Cl": 3.5}, "neighbours": {"Fr": "11 Cl at 3.50 to 3.82 Å", "Sb": "5 Cl (1 at 2.42, 2 at 2.53 and 2 at 2.78 Å)", "Cl1": "2 Sb at 2.78 Å (94° apart) and 2 Fr at 3.50 Å", "Cl2": "1 Sb at 2.42 Å and 3 Fr (1 at 3.63 and 2 at 3.71 Å)", "Cl3": "1 Sb at 2.53 Å and 3 Fr (1 at 3.70, 1 at 3.73 and 1 at 3.82 Å)"}, "lowest_mixture_of_other_formulas": [{"formula": "Fr3Sb2Cl9", "space_group": "P-3m1", "share_of_atoms": 0.778, "formation_energy_eV_per_atom": -1.695, "structure_is_by_analogy": true}, {"formula": "SbCl3", "space_group": "Pnma", "share_of_atoms": 0.222, "formation_energy_eV_per_atom": -1.099, "structure_is_from": "the Materials Project"}], "energy_above_that_mixture_meV_per_atom": 11}, "notes_on_the_results": {"notes": ["Through its 5 Cl, Sb shares an edge with 1 Sb. That count leaves out Fr.", "The relaxed crystal is itself among the listed phases, one built by analogy with a form of CsSbCl₄.", "No moments survive from a start with parallel spins.", "The band gap is indirect, from a point near k = (0.05, 0.47, 0.03) to a point near k = (0.41, 0, 0.23). The least direct gap lies at the zone-boundary point k = (0, 0, 0.5). Here k is in the reciprocal axes of the conventional cell."]}, "run_times": {"relaxation_and_ground_state": ["The learned potential PET-MAD, first guess at the structure, which DFT may not use (12 atoms): 12 s on 4 vCPUs (AMD EPYC).", "r²SCAN+rVV10 single point, 2 runs (12 atoms): 54 s (18 k-points) and 2.5 min (24 k-points, spin-polarised) on 4 vCPUs (Intel Xeon).", "r²SCAN+rVV10 single point (12 atoms, 100 k-points): 24 s on 16 vCPUs (Intel Xeon).", "r²SCAN+rVV10 relaxation (12 atoms, 24 k-points, 7 steps): 62 s on 16 vCPUs (Intel Xeon).", "r²SCAN+rVV10 single point with band energies, 3 runs (12 atoms, 24 k-points): from 25 s (bands at 30 k-points) to 33 s (bands at 53 k-points) on 16 vCPUs (Intel Xeon), summing to 85 s.", "r²SCAN+rVV10+SOC single point with band energies, 2 runs (12 atoms, 18 k-points): 77 s (bands at 13 k-points) and 5.0 min (with a search for the band edges over many further k-points) on 16 vCPUs.", "Together these used 2.7 vCPU-hours."]}}